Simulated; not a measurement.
{"formula": "Ca2Nb2O7", "space_group": "P-1", "property": "lattice thermal conductivity", "of": {"temperature_K": 600}, "method": {"name": "the phonons' Boltzmann equation with three-phonon, four-phonon and isotope scattering, and wave-like tunnelling between branches, on forces from r²SCAN", "program": "The DFT code, phono3py 4.13 and FourPhonon 1.3, with our own scripts for the force constants", "known_error": "In our test of r²SCAN near 300 K on 7 crystals with such strongly damped phonons, it was typically a factor of 1.4 from the measured value, and mostly too low."}, "notes": ["The crystal is taken as perfectly ordered, and any mixing of its elements on one kind of site, as in a solid solution, would usually lower the conductivity, and greatly if their masses differ widely.", "The conductivity is a mean over directions, for the perfect lattice as it is at 0 K, whether or not that survives to this temperature.", "The force constants were fitted to the forces in 142 randomly displaced supercells, with Born charges found by perturbation theory with r²SCAN.", "The strongest bonds set the cubic forces' share, which says little of a loosely held atom.", "The carriers' medians are weighted by the heat that each mode carries, and that of the free path needn't be the product of the other two. These medians follow whichever modes still carry the heat, so more scattering can raise them.", "Branches are counted from the lowest at each wavevector.", "The phonons' mesh has 343 wavevectors, and a listed mode's share of the heat is that of all its equivalent wavevectors together. The modes nearest Γ also stand for the longer waves that the mesh misses, so their shares, and those of the lowest frequencies, depend on the mesh. The four-phonon rates are sampled at random, so the lifetime and share of a mode that is scattered mostly that way can be far off.", "Tunnelling between branches is in the conductivity, and is left out of the shares of the heat and of the medians.", "An element's sites are numbered in the order in which the structure lists them.", "Wavevectors q are in the reciprocal axes of the conventional cell.", "The remaining notes are on the crystal's structure and ground state.", "In a wide-gap oxide of Ti, V, Nb, Ta, Mo or W, the gap in r²SCAN is typically 0 to 15% below the measured edge of absorption, by our tests."], "caution": "Some of these results are doubtful; see the notes after them.", "structure": {"cell": {"a": 6.922, "b": 7.282, "c": 7.302, "alpha": 82.17, "beta": 80, "gamma": 64.12}, "sites": [["Ca", "2i", 0.2417, 0.3467, 0.3411], ["Ca", "2i", 0.252, 0.743, 0.9678], ["Nb", "2i", 0.2342, 0.8429, 0.453], ["Nb", "2i", 0.2898, 0.2426, 0.839], ["O", "2i", 0.0494, 0.14, 0.4248], ["O", "2i", 0.1325, 0.1065, 0.9638], ["O", "2i", 0.1338, 0.4245, 0.6647], ["O", "2i", 0.2769, 0.6627, 0.2838], ["O", "2i", 0.3421, 0.3789, 0.0114], ["O", "2i", 0.3853, 0.7445, 0.6529], ["O", "2i", 0.4521, 0.9438, 0.2898]], "relaxed_in": "r²SCAN", "starting_structure": "a guess, made by putting other elements into another crystal's structure, and relaxing or resizing it with learned potentials"}, "values": {"conductivity_W_per_m_K": 1.7, "conductivity_by_axis_W_per_m_K": {"a": 1.7, "b": 1.5, "c": 1.7}, "principal_conductivities_W_per_m_K": [1.5, 1.6, 1.9], "isotopically_pure_conductivity_W_per_m_K": 1.7, "conductivity_in_100_nm_grains_W_per_m_K": 1.5, "conductivity_by_axis_within_one_100_nm_grain_W_per_m_K": {"a": 1.6, "b": 1.4, "c": 1.6}, "frequency_below_which_heat_is_carried_in_100_nm_grains_cm-1": {"50%": 63, "90%": 571}, "percent_of_heat_by_the_lowest_three_branches_in_100_nm_grains": 59, "lattice_thermal_diffusivity_mm2_per_s": 0.65, "isochoric_heat_capacity_MJ_per_m3_K": 2.58, "heat_carriers": {"median_free_path_nm": 6.6, "median_speed_km_per_s": 2.7, "median_lifetime_ps": 2.2, "percent_of_heat_capacity_that_carries_half_the_heat": 0.78}, "frequency_below_which_heat_is_carried_cm-1": {"50%": 53, "90%": 384}, "percent_of_heat_by_frequency_cm-1": {"0 to 100": 71, "100 to 200": 12, "200 to 300": 4, "300 to 400": 3, "400 to 500": 0, "500 to 600": 1, "600 to 700": 2, "700 to 800": 3, "over 800": 3}, "percent_of_heat_by_branch": {"1": 26, "2": 22, "3": 16, "4": 4, "5": 2, "6": 2, "7 to 66": 28}, "modes_that_carry_the_most_heat": [{"branch": 2, "at": "q = (0, 0, 1/7)", "equivalent_wavevectors": 2, "frequency_cm-1": 19, "speed_km_per_s": 3.0, "lifetime_ps": 27, "percent_of_heat": 3.1}, {"branch": 1, "at": "q = (0, 0, 1/7)", "equivalent_wavevectors": 2, "frequency_cm-1": 15, "speed_km_per_s": 2.6, "lifetime_ps": 33, "percent_of_heat": 3.0}, {"branch": 1, "at": "q = (0, 1/7, 0)", "equivalent_wavevectors": 2, "frequency_cm-1": 18, "speed_km_per_s": 2.5, "lifetime_ps": 28, "percent_of_heat": 2.5}, {"branch": 3, "at": "q = (0, 0, 1/7)", "equivalent_wavevectors": 2, "frequency_cm-1": 42, "speed_km_per_s": 6.1, "lifetime_ps": 5.0, "percent_of_heat": 2.4}, {"branch": 2, "at": "q = (0, 1/7, 0)", "equivalent_wavevectors": 2, "frequency_cm-1": 24, "speed_km_per_s": 3.7, "lifetime_ps": 11, "percent_of_heat": 2.1}, {"branch": 2, "at": "q = (1/7, 0, 0)", "equivalent_wavevectors": 2, "frequency_cm-1": 23, "speed_km_per_s": 2.9, "lifetime_ps": 13, "percent_of_heat": 1.6}, {"branch": 1, "at": "q = (1/7, 1/7, 0)", "equivalent_wavevectors": 2, "frequency_cm-1": 19, "speed_km_per_s": 2.5, "lifetime_ps": 17, "percent_of_heat": 1.5}, {"branch": 3, "at": "q = (0, 1/7, 0)", "equivalent_wavevectors": 2, "frequency_cm-1": 40, "speed_km_per_s": 5.3, "lifetime_ps": 3.6, "percent_of_heat": 1.4}], "heat_capacity_weighted_anharmonic_linewidth_percent_of_frequency": 6.7, "cubic_forces_at_classical_thermal_displacements_percent_of_harmonic": 22, "four_phonon_percent_of_heat_carrying_phonons_scattering": 17, "tunnelling_percent_of_conductivity": 42}, "ground_state": {"method": "r²SCAN", "program": "dft", "energy_above_hull_meV_per_atom": 62, "magnetic_order": "none"}, "notes_on_the_results": {"notes": ["The direction of the lowest principal value lies 32° from b.", "The conductivity would be 14% higher without four-phonon scattering, and unchanged in the relaxation-time approximation.", "Our own correction for the longest sound waves, which phono3py's mesh samples poorly, gives 9% of the conductivity.", "The grains' walls are taken to scatter every phonon. The conductivity in grains includes 0.70 W/(m K) of tunnelling, which was calculated again with the walls' scattering added to the modes' widths. The values by axis within one grain include tunnelling.", "Tunnelling isn't calculated again for the mean values without four-phonon scattering and with one isotope of each element, but is held at 0.70 W/(m K).", "By the fitted force constants, the lowest optical mode at Γ is 74 cm⁻¹, with 45% of its kinetic energy on Nb (33% on Nb1 and 12% on Nb2), 35% on O (15% on O7) and 20% on Ca (15% on Ca2); and the lowest mode of the waves that double the cell, at q = (0, 0, 1/2), is 48 cm⁻¹, moving the atoms mostly along b, with 50% of its kinetic energy on Nb (46% on Nb1), 30% on O and 20% on Ca (19% on Ca1). A mode can be low because its atoms are heavy, so these shares needn't show which atom is held most loosely.", "At 600 K its phonons are strongly damped. Heat then also shifts their frequencies, which is left out, and can change the value by a third or more.", "A separate calculation of its harmonic spectrum, by frozen waves, found no imaginary mode at its own wavevectors.", "The remaining notes are on the crystal's structure and ground state.", "The crystal lies 62 meV per atom above another structure of this formula, in space group Pna2_1."]}, "run_times": {"this_property": ["Drawing of randomly displaced supercells: 3 s on 4 vCPUs (AMD EPYC).", "r²SCAN single point, 138 runs: from 5 s (66 atoms, 4 k-points) to 64 s (110 atoms, 2×2×2 k-mesh) on 16 vCPUs, summing to 32 min.", "r²SCAN single point, 8 runs (2 k-points): from 14 s (66 atoms) to 34 s (88 atoms) on 4 vCPUs (Intel Xeon), summing to 2.8 min.", "r²SCAN DFPT permittivity and Born charges with their ground state (22 atoms, 36 k-points, further k-points of its own for the field's response): 13 s on 16 vCPUs (AMD EPYC).", "phono3py and FourPhonon, phonon Boltzmann transport with three-phonon scattering and randomly sampled four-phonon processes, after a fit of force constants to given forces (22 atoms, 343 three-phonon q-points): 19 min on 16 vCPUs (AMD EPYC).", "Together these used 14 vCPU-hours."]}}